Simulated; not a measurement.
{"formula": "Mg5Au4Ga4", "space_group": "I4/m", "property": "orbital make-up of the electronic states", "method": {"name": "r²SCAN, with Löwdin's projections of the states", "program": "our DFT code", "known_error": "In our tests on 61 crystals, our DFT code and VASP agreed within 0.05 eV on a centre and 1 point on a share nine times in ten, but another choice of orbitals often changes a share by 10 to 60% of itself, and typically moves a centre by 0.1 eV, or by 0.3 for an early metal's d and 0.7 for a metal's p."}, "notes": ["Our DFT code projects the states on free atoms' orbitals, made orthogonal by Löwdin's method, and our own script averages over energy, so counts and shares are approximate.", "A shell's centre is the mean energy of the middle 80% of its filled states, over all its element's atoms, and its marks are the means around their 10% and 90% points. Its count includes its share of the bonds, so a formally empty shell has one too.", "Energies are from the Fermi level, and states are counted down to −12 eV, or −17 for Ga 4s and Ga 4p. A shell may have gaps between its marks, so its centre is a mean and needn't be a level. Weight in a distant band can pull a mark far out, and the centre too.", "Densities of states are of both spins, and are converged to about 5%, except beside narrow peaks and in dips. Those at the Fermi level are averaged over about 0.1 eV, so beside a steep edge they take in its tail.", "These states are calculated without spin–orbit coupling, which would split Au 5d."], "caution": "Some of these results are doubtful; see the notes after them.", "structure": {"cell": {"a": 11.004, "c": 3.991}, "sites": [["Mg", "2a", 0, 0, 0], ["Mg", "8h", 0.2964, 0.3693, 0], ["Au", "8h", 0.0626, 0.2377, 0], ["Ga", "8h", 0.1043, 0.5839, 0]], "relaxed_in": "r²SCAN", "starting_structure": "a calculated one from the Alexandria database"}, "values": {"filled_shells": {"Au 5d": {"electrons_per_atom": 9.7, "centre_eV": -5.46, "lower_mark_eV": -6.2, "upper_mark_eV": -4.4}, "Ga 4s": {"electrons_per_atom": 1.4, "centre_eV": -6.14, "lower_mark_eV": -10.3, "upper_mark_eV": -1.3}, "Ga 4p": {"electrons_per_atom": 2.5, "centre_eV": -4.11, "lower_mark_eV": -8.6, "upper_mark_eV": -0.6}}, "states_at_the_fermi_level_per_eV_per_atom": 0.32, "mean_states_per_eV_per_atom_in_ranges_from_the_fermi_level": {"−1.5 to 0 eV": 0.31, "−0.3 to 0 eV": 0.29, "0 to 0.3 eV": 0.35, "0 to 1.5 eV": 0.33}, "shares_at_the_fermi_level_percent": {"Ga 4p": 36, "Ga 4s": 10, "Au 5d": 6, "the rest": 47}, "states_at_the_fermi_level_per_eV_per_atom_of_its_element": {"Au 5d": 0.065, "Ga 4s": 0.11, "Ga 4p": 0.38}}, "ground_state": {"method": "r²SCAN", "program": "our DFT code", "energy_above_hull_meV_per_atom": 78, "magnetic_order": "none"}, "notes_on_the_results": {"notes": ["Within 1.5 eV of the Fermi level the density of states, per eV and atom and averaged over about 0.1 eV, is highest (0.41) at +1.15 eV. Within 1.5 eV of the Fermi level it is lowest (0.24) at −1.10 eV.", "The rest of the states lies in shells that aren't named, such as most elements' outer s, or in no orbital, as between the atoms. At the Fermi level it is so large that the named shells are a poor description. Most metals' empty p shells aren't projected on, so their neighbours' counts and shares take in part of that weight."]}, "run_times": {"this_property": ["Our DFT code, r²SCAN single point with density of states (13 atoms, 10×10×10 k-mesh, 18×18×18 k-mesh for the density of states): 65 s on 16 vCPUs (AMD EPYC)."]}}